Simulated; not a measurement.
{"formula": "Pr2Sn2O7", "space_group": "Fd-3m", "property": "elastic stiffness", "method": {"name": "r²SCAN, from the stresses under strains of about 1% with the atoms relaxed, at 0 K", "program": "our DFT code", "known_error": "In our tests of r²SCAN on semiconductors and insulators without moments, the bulk modulus was typically 6% from the measured one (167 crystals), and the shear modulus 4%, mostly too high (57)."}, "notes": ["The constants are the independent ones, in Voigt's notation.", "The first three moduli are a polycrystal's, as Hill's means of Reuss's and Voigt's bounds, and they give the sound speeds and the Debye temperature. The hydrostatic bulk modulus is a single crystal's, in the limit of zero pressure. The minimum conductivity is Cahill's estimate of what vibrations alone would carry in the same solid fully disordered, at high temperature, and isn't the crystal's.", "An elastically stable crystal can still have unstable vibrations.", "With 4f held in the core, any softening from those electrons' order or their response to a strain is left out. In our tests on 19 such crystals of trivalent lanthanides, eight of them elements, the bulk modulus was typically 4% from the measured one.", "The values leave out spin–orbit coupling.", "The remaining notes are on the crystal's structure and ground state.", "Pr is calculated as trivalent, with its 4f electrons held in the core, so their moment and levels are left out. Its PAW file is pslibrary's, regenerated with an added f projector that was set by agreement with VASP.", "Pr's filled 4f level can really lie above the anions' bands, and narrow the gap greatly.", "The gap in r²SCAN is usually too narrow, unless a real 4f level lies inside it.", "The ground state's values with spin–orbit coupling are our DFT code's without it, plus the changes that VASP finds in r²SCAN, since our DFT code can't add it with our PAW files that hold 4f electrons in the core."], "values": {"bulk_modulus_GPa": 178, "shear_modulus_GPa": 92.1, "young_modulus_GPa": 236, "poisson_ratio": 0.28, "elastically_stable": true, "elastic_constants_GPa": {"C11": 295, "C12": 120, "C44": 95.3}, "density_g_per_cm3": 6.9, "hydrostatic_bulk_modulus_GPa": 178, "bulk_modulus_bounds_GPa": [178, 178], "shear_modulus_bounds_GPa": [92.1, 92.2], "universal_anisotropy_index": 0.01, "bulk_over_shear_modulus": 1.93, "young_moduli_along_x_y_z_GPa": [226, 226, 226], "linear_compressibilities_along_x_y_z_per_TPa": [1.87, 1.87, 1.87], "longitudinal_sound_speed_km_per_s": 6.61, "transverse_sound_speed_km_per_s": 3.65, "mean_sound_speed_km_per_s": 4.07, "debye_temperature_K": 505, "minimum_lattice_thermal_conductivity_W_per_m_K": 1.3}, "structure": {"origin_choice": 2, "cell": {"a": 10.671}, "sites": [["Pr", "16c", 0, 0, 0], ["Sn", "16d", 0.5, 0.5, 0.5], ["O", "8a", 0.125, 0.125, 0.125], ["O", "48f", 0.4187, 0.125, 0.125]], "relaxed_in": "r²SCAN", "starting_structure": "a calculated one from the Materials Project"}, "ground_state": {"method": "r²SCAN", "program": "our DFT code", "energy_above_hull_meV_per_atom": 0, "magnetic_order_without_4f_moments": "none"}, "run_times": {"this_property": ["Our DFT code, r²SCAN relaxation in a fixed cell for the elastic constants, 2 runs (22 atoms, 4×4×4 k-mesh, 3 steps): 15 to 18 s each on 16 vCPUs (AMD EPYC)."]}}